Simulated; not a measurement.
{"formula": "Li3Nb4O12", "space_group": "P1", "property": "phonon spectrum", "method": {"name": "harmonic phonons by finite displacements in r²SCAN", "program": "Our DFT code for the forces and phonopy 4.13 for the interpolation, with our own scripts for the force constants and sums", "known_error": "In our tests of r²SCAN, 11 of 136 crystals with a measured structure had an imaginary mode, and in 7 crystals whose lowest mode was at 20i to 73i cm⁻¹, VASP's lay within 9 cm⁻¹ of it."}, "notes": ["Those differ slightly, which adds to the error of any difference between the runs, and can by itself fail a check.", "The force constants are from frozen waves at 8 distinct wavevectors, on a superlattice that is at least 10 Å across.", "The zone's boundary is listed only where a wave doubles the cell.", "A negative frequency is an imaginary one.", "Wavevectors q are in the reciprocal axes of the conventional cell.", "The remaining notes are on the crystal's structure and ground state.", "Where the moments lie on non-metals, the gap in r²SCAN can be far narrower than a hybrid functional's.", "r²SCAN can choose the wrong magnetic order, or give one to a crystal that really has none."], "caution": "Some of these results are doubtful; see the notes after them.", "values": {"has_imaginary_modes": true, "most_imaginary_frequency_cm-1": -29, "most_imaginary_at": "q = (1/2, 0, 0)", "highest_frequency_cm-1": 924, "optical_frequencies_at_gamma_cm-1": [111, 124, 131, 144, 146, 153, 173, 184, 195, 201, 219, 221, 222, 232, 244, 250, 258, 260, 267, 272, 282, 297, 304, 317, 325, 340, 344, 348, 352, 355, 366, 370, 376, 378, 395, 403, 410, 418, 434, 436, 446, 461, 488, 552, 562, 590, 604, 625, 642, 655, 678, 871, 877, 909], "frequencies_at_zone_boundary_cm-1": {"q = (1/2, 0, 0)": [-29, 104, 110, 114, 117, 133, 147, 159, 167, 176, 187, 188, 194, 208, 215, 219, 227, 238, 251, 257, 272, 275, 277, 296, 305, 313, 320, 325, 327, 334, 343, 349, 358, 361, 367, 383, 384, 390, 396, 403, 414, 424, 440, 463, 483, 497, 549, 562, 571, 606, 637, 674, 697, 801, 860, 866, 904], "q = (1/2, 0, 1/2)": [-11, 85, 100, 111, 128, 135, 149, 153, 169, 178, 181, 193, 200, 208, 216, 222, 231, 234, 254, 265, 273, 279, 284, 285, 292, 304, 312, 325, 328, 338, 344, 351, 358, 361, 370, 379, 383, 392, 398, 402, 420, 430, 435, 465, 471, 496, 539, 559, 592, 608, 627, 663, 703, 803, 862, 866, 904], "q = (0, 0, 1/2)": [55, 63, 68, 80, 110, 129, 144, 149, 155, 161, 182, 200, 206, 215, 228, 228, 241, 246, 256, 260, 263, 272, 291, 293, 302, 316, 324, 333, 334, 346, 347, 353, 364, 367, 375, 377, 393, 403, 409, 414, 419, 432, 442, 448, 460, 492, 556, 579, 585, 611, 638, 656, 670, 848, 860, 887, 907], "q = (1/2, 1/2, 1/2)": [72, 99, 115, 119, 120, 126, 143, 158, 166, 178, 186, 192, 198, 210, 217, 231, 234, 244, 253, 256, 266, 274, 284, 289, 303, 308, 316, 325, 328, 335, 343, 355, 359, 368, 369, 374, 384, 389, 402, 406, 409, 437, 448, 460, 471, 495, 549, 566, 571, 596, 647, 667, 692, 849, 856, 873, 886], "q = (1/2, 1/2, 0)": [75, 86, 98, 115, 126, 137, 141, 159, 167, 174, 177, 194, 202, 217, 219, 223, 237, 243, 254, 261, 270, 273, 285, 295, 299, 308, 321, 326, 329, 332, 341, 346, 359, 364, 370, 376, 387, 390, 404, 408, 413, 436, 443, 455, 482, 490, 529, 556, 586, 609, 650, 664, 690, 843, 863, 874, 885], "q = (0, 1/2, 1/2)": [80, 85, 117, 118, 134, 137, 143, 160, 168, 175, 190, 192, 202, 212, 221, 229, 231, 245, 252, 258, 269, 278, 280, 287, 296, 312, 316, 327, 328, 335, 338, 351, 358, 360, 369, 378, 388, 394, 406, 409, 425, 432, 442, 463, 479, 494, 544, 561, 579, 593, 637, 659, 685, 846, 862, 866, 896], "q = (0, 1/2, 0)": [85, 102, 110, 121, 126, 137, 150, 163, 178, 180, 186, 190, 200, 210, 221, 225, 233, 242, 246, 247, 272, 276, 278, 289, 304, 306, 316, 321, 328, 339, 344, 349, 361, 369, 372, 374, 391, 397, 405, 412, 420, 428, 441, 456, 471, 494, 547, 584, 593, 606, 623, 653, 671, 845, 861, 868, 896]}, "dispersion_cm-1": {"(ζ, 0, 0)": {"ζ = 0": [0, 0, 0, 111, 124, 131, 144, 146, 153, 173, 184, 195, 201, 219, 221, 222, 232, 244, 250, 258, 260, 267, 272, 282, 297, 304, 317, 325, 340, 344, 348, 352, 355, 366, 370, 376, 378, 395, 403, 410, 418, 434, 436, 446, 461, 488, 552, 562, 590, 604, 625, 642, 655, 678, 871, 877, 909], "ζ = 1/6*": [-31, 25, 51, 109, 124, 135, 141, 156, 165, 167, 181, 189, 207, 210, 218, 229, 239, 242, 250, 257, 266, 272, 277, 287, 294, 305, 315, 323, 336, 340, 351, 352, 359, 364, 372, 381, 384, 392, 402, 406, 416, 429, 440, 452, 470, 487, 547, 569, 588, 607, 630, 647, 662, 692, 863, 882, 912], "ζ = 1/4*": [-13, 46, 76, 103, 126, 133, 139, 156, 165, 174, 181, 189, 202, 212, 216, 226, 235, 242, 250, 260, 270, 272, 281, 283, 297, 306, 317, 322, 335, 339, 350, 352, 362, 365, 370, 383, 385, 392, 400, 403, 416, 425, 442, 457, 478, 483, 545, 569, 588, 606, 636, 659, 671, 710, 865, 878, 913], "ζ = 1/2": [-29, 104, 110, 114, 117, 133, 147, 159, 167, 176, 187, 188, 194, 208, 215, 219, 227, 238, 251, 257, 272, 275, 277, 296, 305, 313, 320, 325, 327, 334, 343, 349, 358, 361, 367, 383, 384, 390, 396, 403, 414, 424, 440, 463, 483, 497, 549, 562, 571, 606, 637, 674, 697, 801, 860, 866, 904]}, "(0, ζ, 0)": {"ζ = 0": [0, 0, 0, 111, 124, 131, 144, 146, 153, 173, 184, 195, 201, 219, 221, 222, 232, 244, 250, 258, 260, 267, 272, 282, 297, 304, 317, 325, 340, 344, 348, 352, 355, 366, 370, 376, 378, 395, 403, 410, 418, 434, 436, 446, 461, 488, 552, 562, 590, 604, 625, 642, 655, 678, 871, 877, 909], "ζ = 1/12*": [-19, 19, 27, 112, 120, 135, 145, 149, 159, 174, 180, 196, 200, 214, 221, 226, 233, 241, 251, 256, 263, 271, 273, 285, 294, 303, 315, 325, 337, 344, 347, 356, 357, 366, 369, 377, 381, 394, 402, 410, 418, 433, 437, 445, 462, 489, 554, 562, 592, 602, 625, 646, 659, 677, 872, 877, 909], "ζ = 1/4*": [40, 57, 86, 112, 122, 132, 145, 154, 170, 182, 184, 190, 200, 202, 217, 230, 232, 241, 250, 258, 268, 275, 279, 291, 298, 306, 309, 321, 332, 338, 348, 358, 363, 367, 372, 379, 393, 396, 399, 411, 420, 430, 439, 448, 468, 493, 549, 576, 592, 603, 625, 653, 667, 726, 862, 887, 911], "ζ = 1/2": [85, 102, 110, 121, 126, 137, 150, 163, 178, 180, 186, 190, 200, 210, 221, 225, 233, 242, 246, 247, 272, 276, 278, 289, 304, 306, 316, 321, 328, 339, 344, 349, 361, 369, 372, 374, 391, 397, 405, 412, 420, 428, 441, 456, 471, 494, 547, 584, 593, 606, 623, 653, 671, 845, 861, 868, 896]}, "(0, 0, ζ)": {"ζ = 0": [0, 0, 0, 111, 124, 131, 144, 146, 153, 173, 184, 195, 201, 219, 221, 222, 232, 244, 250, 258, 260, 267, 272, 282, 297, 304, 317, 325, 340, 344, 348, 352, 355, 366, 370, 376, 378, 395, 403, 410, 418, 434, 436, 446, 461, 488, 552, 562, 590, 604, 625, 642, 655, 678, 871, 877, 909], "ζ = 1/4*": [27, 31, 73, 99, 101, 137, 148, 152, 154, 159, 183, 198, 205, 216, 223, 228, 239, 246, 253, 260, 265, 272, 288, 292, 300, 315, 324, 329, 337, 346, 349, 352, 356, 364, 373, 376, 380, 396, 405, 411, 419, 432, 439, 448, 461, 490, 555, 571, 587, 614, 634, 650, 671, 709, 866, 903, 916], "ζ = 1/2": [55, 63, 68, 80, 110, 129, 144, 149, 155, 161, 182, 200, 206, 215, 228, 228, 241, 246, 256, 260, 263, 272, 291, 293, 302, 316, 324, 333, 334, 346, 347, 353, 364, 367, 375, 377, 393, 403, 409, 414, 419, 432, 442, 448, 460, 492, 556, 579, 585, 611, 638, 656, 670, 848, 860, 887, 907]}}, "density_of_states": {"bin_width_cm-1": 50, "percent_of_modes": [1, 3, 8, 10, 10, 11, 12, 13, 8, 5, 1, 4, 3, 3, 0, 1, 1, 4, 1], "percent_imaginary": 0.2}, "mean_frequency_cm-1": null, "zero_point_energy_meV_per_atom": null, "vibrational_entropy_J_per_K_mol_atoms": null, "isochoric_heat_capacity_J_per_K_mol_atoms": null}, "structure": {"cell": {"a": 5.144, "b": 5.172, "c": 9.713, "alpha": 75.17, "beta": 75.68, "gamma": 60.6}, "sites": [["Li", "1a", 0, 0, 0], ["Li", "1a", 0.2586, 0.2603, 0.241], ["Li", "1a", 0.7342, 0.7717, 0.7417], ["Nb", "1a", 0.0666, 0.1506, 0.6737], ["Nb", "1a", 0.3401, 0.3747, 0.9182], ["Nb", "1a", 0.6148, 0.6181, 0.1674], ["Nb", "1a", 0.8782, 0.8715, 0.404], ["O", "1a", 0.0699, 0.4905, 0.5646], ["O", "1a", 0.0906, 0.7401, 0.82], ["O", "1a", 0.2409, 0.8649, 0.3079], ["O", "1a", 0.3356, 0.106, 0.8185], ["O", "1a", 0.3516, 0.5954, 0.0679], ["O", "1a", 0.4881, 0.89, 0.5723], ["O", "1a", 0.6012, 0.9837, 0.0635], ["O", "1a", 0.6086, 0.2311, 0.3081], ["O", "1a", 0.7254, 0.3588, 0.8178], ["O", "1a", 0.8619, 0.6031, 0.3103], ["O", "1a", 0.8645, 0.0648, 0.5705], ["O", "1a", 0.988, 0.3523, 0.066]], "relaxed_in": "r²SCAN", "starting_structure": "a calculated one from the Materials Project"}, "ground_state": {"method": "r²SCAN", "program": "our DFT code", "energy_above_hull_meV_per_atom": 87, "magnetic_order": "antiferromagnetic", "kind_of_order_is_decided_in_this_method": false}, "notes_on_the_results": {"notes": ["No Born charges could be had, so the LO–TO splitting is left out near Γ, and the top of each band of modes may be too low. So may the highest frequency, and any gap between the bands may be too wide or not be real.", "There are imaginary modes at 2 of the 8 wavevectors that were calculated. The lowest calculated mode is 29i cm⁻¹ at q = (1/2, 0, 0). It has 53% of its kinetic energy on Nb and 41% on O. O moves furthest. So the crystal would distort at 0 K, unless zero-point motion prevents it. Heat can make such a structure stable, which harmonic phonons can't show. The interpolation between the waves goes down to 72i cm⁻¹, which may be its own error.", "The sums over the modes don't count as values, since they need every mode to be real. With every imaginary mode, which is 0.2% of all, taken as a real one of the same size, the sums over the zone give a mean frequency of 363 cm⁻¹, a zero-point energy of 67.5 meV per atom, and at 298 K an entropy of 18.7 and a heat capacity of 19.1 J/(K·mol of atoms). The lowest gap in the spectrum runs from 499 to 527 cm⁻¹.", "The forces are those of its calculated antiferromagnetic order at 0 K.", "The dispersion's lines are in the reciprocal axes of the conventional cell, and run from Γ up to the wave that doubles the primitive cell. A point with * is interpolated, which is least sure for the lowest branches, and can make a real mode imaginary. A mode with * that lies below the lowest calculated one may be the interpolation's own error. Here the interpolation may well make the lowest modes too soft. Without the LO–TO splitting, its longitudinal modes may be too low at ζ = 0, and any interpolated point is less sure.", "The remaining notes are on the crystal's structure and ground state.", "The crystal's relaxation began in space group R3 with 19 atoms in the primitive cell, and didn't keep that symmetry.", "Against the structure on which the magnetic orders were first compared, the lowest one's relaxation strains the crystal by up to 1.3% and shifts atoms by up to 0.19 Å."]}, "run_times": {"this_property": ["Our DFT code, r²SCAN single point, 514 runs (spin-polarised): from 1.7 min (38 atoms, 128 k-points) to 13 min (76 atoms, 64 k-points) on 16 vCPUs (AMD EPYC), summing to 37 h.", "Our DFT code, PBEsol single point, 2 runs (spin-polarised): 25 s (38 atoms, 24 k-points) and 83 s (19 atoms, 480 k-points) on 16 vCPUs (AMD EPYC).", "Our DFT code, PBEsol relaxation, 2 runs (38 atoms, 54 k-points, spin-polarised, 13 steps): 5.7 to 5.9 min each on 16 vCPUs (AMD EPYC).", "Our DFT code, PBEsol relaxation, 2 runs (38 atoms, spin-polarised): 1.9 min (96 k-points, 5 steps) and 4.8 min (240 k-points, 9 steps) on 16 vCPUs (AMD EPYC).", "Our DFT code, PBEsol single point (38 atoms, 240 k-points, spin-polarised): 7.0 min on 16 vCPUs (AMD EPYC).", "Our DFT code, PBEsol single point (38 atoms, 240 k-points, spin-polarised): 14 min on 32 vCPUs (AMD EPYC).", "Our DFT code, PBEsol single point with band energies, 3 runs (19 atoms, 480 k-points, spin-polarised): from 61 s (bands at 63 k-points) to 2.1 min (bands at 595 k-points) on 16 vCPUs (AMD EPYC), summing to 4.3 min.", "phonopy, phonon spectrum and thermal properties from given force constants (19 atoms): 4 s on 4 vCPUs (AMD EPYC).", "phonopy, phonon density of states from given force constants (19 atoms): 3 s on 4 vCPUs (AMD EPYC).", "phonopy, phonon dispersion from given force constants (19 atoms): 3 s on 4 vCPUs (AMD EPYC).", "Together these used 614 vCPU-hours."]}}